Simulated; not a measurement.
{"material": "amorphous SiO₂/largely crystalline HfO₂ with an oxide layer of 75% Ti and 25% Lu", "family": "dipole layers between amorphous silica and largely crystalline hafnia", "design": {"dopant": "Ti", "codopant": "Lu", "share": 25}, "added_cations_1e14_per_cm2": {"Lu": 1.81, "Ti": 5.44}, "method": "Learned potentials made this structure. NEP89 quenched the two films, and PET-MAD relaxed them, and then, with every mass set to 25 u, melted the middle of the stack at 5000 K, held it at 3200 K for 4.5 ps, cooled it to 1400 K in 9 ps and then to 100 K, and relaxed it. r²SCAN at 500 eV (PAW, Γ point, dipole correction) then relaxed it for up to 12 steps, towards 0.12 eV/Å. Atoms tagged 0 stayed where the potentials put them, and those tagged 2 moved as one body. The undoped stacks' and crystalline oxides' values were calculated beforehand in the DFT code, with the same PAW files. A threshold shift is the vacuum step of a blank, which is the same stack with a layer of HfO₂, less this stack's.", "check_against_measurements": "This method missed its check: for six elements, differences between mean shifts were 0.32 V off, where 0.25 was allowed and predicting no change gives 0.44. That supports a large change's direction, and not its size. The other quantities are unchecked. No measured shift was compared for Lu. Measured with Ti alone, in other stacks: about +0.25 V for 1 nm of its oxide (Maeng et al., Applied Physics Letters 96, 082905, 2010).", "limits": "There is no silicon channel, gate metal or fixed charge, and the layer was put at the interface by hand. The potentials have no explicit long-range electrostatics. PET-MAD's energies favour large dipoles more than r²SCAN's do, so it probably exaggerates differences between layers. The slab's free faces can set its gap. The melt's height is fixed by an assumed volume for each oxide, which the added thickness mostly repeats.", "note": "This is one small glass. Its step scatters from glass to glass by 0.6 to 1.2 V, depending on the layer, so only the mean of many is a prediction. A state's shares are as the DFT code divides it among the atoms, and another division would give other shares.", "zero_of_the_shifts": "The blank only adds HfO₂ to HfO₂, which should shift nothing, yet its vacuum step lies 0.26 ± 0.05 V from that of the stack with no layer, for an unknown cause. So the zero of these shifts is unsure by about that much, and those from the blank were mostly more negative than the measured ones. This layer's mean shift is negative from the blank and positive from the stack with no layer, so the calculation doesn't show which way it moves a threshold.", "threshold_shift_of_all_cells_V": {"mean": -0.099, "standard_error": 0.064, "cells": 126, "mean_from_the_stack_with_no_layer": 0.167}, "r2SCAN": {"vacuum_step_hafnia_less_silica_eV": -1.858, "slab_gap_eV": 3.294, "highest_filled_state_shares": {"O": 0.93, "Si": 0.01, "Hf": 0.01, "Ti": 0.03, "Lu": 0.02}, "lowest_empty_state_shares": {"O": 0.2, "Si": 0.0, "Hf": 0.05, "Ti": 0.75, "Lu": 0.0}, "threshold_shift_V": -0.087, "largest_force_left_eV_per_angstrom": 0.108, "dopants": {"Lu": {"effective_coordination_number": 4.54, "oxygen_bond_angstrom": 2.165, "share_of_its_oxygens_on_Si": 0.44, "share_of_its_oxygens_on_Hf": 0.44}, "Ti": {"effective_coordination_number": 4.15, "oxygen_bond_angstrom": 1.846, "share_of_its_oxygens_on_Si": 0.46, "share_of_its_oxygens_on_Hf": 0.46}}, "Si_O_Si_bridges": 40, "oxygens_on_one_Si": 16, "O_O_bonds": 0}, "structure_from_the_learned_potentials": {"cell_angstrom": [10.5, 10.5, 29.0], "elements": "O O O O O Si Si O Si Si Si Si O O O O O O Si O O O Si O Si Si O Si Si O O O O O O Si O O O O Si O O O O Si Si Si O O O Si Si Si O O O O O O O Si O O O Si O O Si Si O O Hf Hf O Hf Hf O Hf O O O O O Hf O O O O Hf O O Hf Hf Hf Hf Hf O Hf O O Hf Hf O O O O O O O O Hf O O Hf O Hf O O O O O Hf O O Hf O O O O O Hf O O O O Hf O Hf O O O Hf O O O O O O O O O O O O O O Ti O Ti O Ti Lu Lu Ti Ti Ti", "tags": "11100010101011010011110001001100010111001110101101010011110111000111000021212112221112111112212111112221211122222222222121111112212221112112122211111111111111111111111", "positions_angstrom": [[7.044, 0.736, 9.509], [1.094, 7.929, 9.604], [0.743, 9.577, 14.178], [3.056, 2.138, 5.285], [9.836, 2.84, 7.578], [6.588, 8.017, 8.535], [9.95, 8.603, 14.403], [6.633, 6.939, 7.331], [2.678, 8.183, 9.293], [5.746, 5.693, 6.843], [8.136, 3.546, 11.85], [9.728, 3.36, 6.024], [9.148, 10.471, 10.572], [3.995, 7.54, 15.424], [7.892, 8.933, 8.38], [2.596, 1.039, 13.667], [4.562, 0.267, 6.453], [6.863, 2.815, 7.518], [7.815, 6.495, 10.769], [5.929, 5.037, 13.722], [9.353, 2.714, 11.151], [6.567, 7.179, 9.916], [1.737, 2.535, 6.119], [1.404, 1.349, 7.195], [3.181, 6.99, 6.698], [0.206, 6.553, 9.818], [0.522, 5.616, 8.527], [4.098, 9.515, 7.319], [1.034, 0.593, 13.717], [3.027, 9.26, 12.596], [2.936, 9.624, 8.471], [5.341, 8.984, 8.208], [10.031, 4.957, 6.149], [0.368, 0.921, 12.301], [1.696, 6.51, 6.297], [10.084, 1.283, 10.96], [3.521, 7.86, 10.63], [4.942, 7.455, 12.864], [3.284, 7.019, 8.333], [5.412, 4.876, 8.204], [1.204, 1.464, 16.333], [0.574, 1.551, 9.695], [7.746, 4.862, 10.97], [1.871, 3.975, 6.887], [6.978, 2.383, 11.809], [6.883, 3.196, 5.923], [0.845, 6.19, 12.865], [5.693, 3.926, 14.843], [3.531, 8.483, 6.196], [2.41, 6.674, 12.844], [0.426, 2.668, 5.163], [3.462, 7.739, 12.238], [5.512, 3.273, 8.318], [0.095, 1.511, 8.151], [9.12, 6.826, 9.834], [10.36, 7.33, 13.469], [0.534, 5.894, 11.277], [0.609, 4.878, 13.801], [6.562, 4.777, 5.794], [5.161, 0.577, 11.362], [6.669, 7.756, 14.94], [8.356, 10.332, 9.114], [9.449, 0.382, 8.053], [4.343, 6.039, 6.118], [8.344, 2.953, 5.316], [6.19, 1.583, 10.627], [5.432, 2.761, 9.822], [7.836, 7.283, 12.137], [0.892, 5.282, 6.989], [4.426, 1.811, 6.076], [4.299, 2.592, 7.499], [5.72, 2.302, 5.228], [7.463, 1.782, 23.407], [0.411, 2.893, 19.668], [2.21, 0.638, 23.826], [0.427, 8.01, 19.72], [3.962, 1.789, 23.406], [5.689, 9.425, 20.115], [7.454, 2.983, 19.68], [2.207, 5.892, 23.834], [0.46, 3.042, 21.828], [9.21, 8.332, 23.776], [5.82, 6.89, 19.864], [0.495, 1.42, 17.839], [3.981, 2.772, 19.728], [5.715, 0.638, 23.83], [2.193, 0.148, 16.446], [2.28, 9.416, 20.178], [0.445, 9.53, 18.369], [9.311, 5.563, 18.01], [4.013, 4.051, 18.112], [0.458, 5.567, 22.02], [3.958, 7.042, 23.404], [2.282, 0.152, 18.58], [9.211, 9.7, 22.297], [5.699, 5.508, 18.319], [7.492, 8.054, 19.712], [5.677, 4.229, 20.062], [7.742, 8.784, 16.388], [9.131, 6.868, 19.68], [9.208, 5.89, 23.837], [0.46, 1.785, 23.407], [5.712, 9.703, 22.301], [5.782, 1.701, 20.021], [5.71, 5.894, 23.833], [3.933, 9.344, 18.144], [9.268, 9.416, 20.192], [2.213, 4.198, 20.099], [7.463, 0.317, 22.009], [5.71, 3.08, 23.781], [9.211, 3.077, 23.789], [2.209, 9.706, 22.298], [2.207, 8.333, 23.77], [0.459, 8.293, 21.817], [7.461, 7.039, 23.406], [0.459, 0.32, 22.011], [9.21, 4.449, 22.314], [7.47, 3.04, 21.828], [5.706, 8.334, 23.776], [4.01, 1.331, 18.24], [3.961, 8.294, 21.818], [0.537, 6.771, 18.084], [2.136, 5.565, 18.449], [7.311, 7.16, 17.708], [0.377, 4.262, 18.212], [5.718, 0.249, 18.523], [6.695, 2.698, 15.137], [7.465, 8.289, 21.82], [3.959, 5.566, 22.021], [0.4, 1.498, 14.925], [3.964, 0.32, 22.014], [5.71, 4.454, 22.312], [2.212, 3.08, 23.781], [7.672, 9.62, 18.408], [9.218, 4.09, 20.196], [7.074, 1.863, 17.909], [0.458, 7.041, 23.403], [8.536, 3.944, 13.371], [3.986, 7.991, 19.713], [9.209, 0.633, 23.827], [9.194, 1.6, 19.584], [7.462, 5.566, 22.02], [2.207, 4.453, 22.31], [3.962, 3.042, 21.824], [3.956, 6.598, 18.234], [8.801, 0.228, 16.625], [5.145, 10.156, 13.984], [9.227, 2.962, 16.106], [9.187, 5.522, 15.974], [5.421, 5.048, 16.143], [6.017, 10.091, 16.553], [8.554, 9.406, 14.05], [2.083, 2.776, 16.436], [2.13, 1.69, 19.891], [9.607, 8.196, 15.938], [2.408, 5.384, 16.405], [7.528, 4.496, 18.265], [3.394, 3.978, 16.272], [2.192, 6.946, 19.995], [5.275, 6.638, 14.618], [4.199, 3.308, 14.737], [9.411, 0.088, 18.519], [4.052, 9.561, 15.855], [6.839, 8.79, 13.036], [9.635, 4.298, 14.789], [4.002, 0.247, 12.796], [7.879, 1.844, 16.261]]}, "structure_after_r2SCAN": {"cell_angstrom": [10.5, 10.5, 29.0], "elements": "O O O O O Si Si O Si Si Si Si O O O O O O Si O O O Si O Si Si O Si Si O O O O O O Si O O O O Si O O O O Si Si Si O O O Si Si Si O O O O O O O Si O O O Si O O Si Si O O Hf Hf O Hf Hf O Hf O O O O O Hf O O O O Hf O O Hf Hf Hf Hf Hf O Hf O O Hf Hf O O O O O O O O Hf O O Hf O Hf O O O O O Hf O O Hf O O O O O Hf O O O O Hf O Hf O O O Hf O O O O O O O O O O O O O O Ti O Ti O Ti Lu Lu Ti Ti Ti", "tags": "11100010101011010011110001001100010111001110101101010011110111000111000021212112221112111112212111112221211122222222222121111112212221112112122211111111111111111111111", "positions_angstrom": [[7.091, 0.785, 9.46], [1.12, 7.952, 9.591], [0.915, 9.753, 14.102], [3.056, 2.138, 5.285], [9.836, 2.84, 7.578], [6.588, 8.017, 8.535], [10.122, 8.775, 14.286], [6.633, 6.939, 7.331], [2.696, 8.198, 9.284], [5.746, 5.693, 6.843], [8.212, 3.623, 11.794], [9.728, 3.36, 6.024], [9.145, 10.503, 10.581], [4.22, 7.615, 15.357], [7.892, 8.933, 8.38], [2.669, 1.276, 13.43], [4.562, 0.267, 6.453], [6.863, 2.815, 7.518], [7.856, 6.591, 10.787], [6.229, 5.219, 13.656], [9.353, 2.79, 10.978], [6.586, 7.206, 9.925], [1.737, 2.535, 6.119], [1.404, 1.349, 7.195], [3.181, 6.99, 6.698], [0.246, 6.576, 9.809], [0.522, 5.616, 8.527], [4.098, 9.515, 7.319], [1.137, 0.777, 13.638], [3.159, 9.381, 12.597], [2.936, 9.624, 8.471], [5.341, 8.984, 8.208], [10.031, 4.957, 6.149], [0.302, 1.08, 12.312], [1.696, 6.51, 6.297], [10.076, 1.343, 10.921], [3.578, 7.957, 10.605], [5.098, 7.625, 12.778], [3.284, 7.019, 8.333], [5.412, 4.876, 8.204], [1.473, 1.633, 16.265], [0.607, 1.53, 9.681], [7.774, 4.966, 10.999], [1.871, 3.975, 6.887], [7.039, 2.462, 11.786], [6.883, 3.196, 5.923], [0.99, 6.319, 12.813], [5.935, 4.11, 14.766], [3.531, 8.483, 6.196], [2.554, 6.79, 12.816], [0.426, 2.668, 5.163], [3.59, 7.865, 12.209], [5.512, 3.273, 8.318], [0.095, 1.511, 8.151], [9.17, 6.877, 9.859], [10.512, 7.498, 13.351], [0.65, 5.937, 11.256], [0.774, 5.028, 13.782], [6.562, 4.777, 5.794], [5.395, 0.511, 11.393], [6.854, 8.016, 14.842], [8.37, 10.33, 9.106], [9.449, 0.382, 8.053], [4.343, 6.039, 6.118], [8.344, 2.953, 5.316], [6.285, 1.621, 10.609], [5.432, 2.742, 9.825], [7.888, 7.462, 12.108], [0.892, 5.282, 6.989], [4.426, 1.811, 6.076], [4.299, 2.592, 7.499], [5.72, 2.302, 5.228], [7.733, 1.927, 23.334], [0.667, 3.07, 19.586], [2.48, 0.783, 23.753], [0.679, 8.173, 19.638], [4.232, 1.933, 23.334], [5.948, 9.583, 20.048], [7.717, 3.16, 19.606], [2.477, 6.037, 23.761], [0.729, 3.186, 21.755], [9.48, 8.476, 23.703], [6.084, 7.046, 19.792], [0.763, 1.591, 17.768], [4.239, 2.94, 19.651], [5.984, 0.783, 23.757], [2.459, 0.317, 16.361], [2.542, 9.581, 20.106], [0.704, 9.697, 18.288], [9.565, 5.761, 17.88], [4.269, 4.215, 18.033], [0.727, 5.712, 21.947], [4.228, 7.187, 23.331], [2.538, 0.325, 18.519], [9.48, 9.844, 22.225], [5.955, 5.67, 18.249], [7.745, 8.213, 19.638], [5.933, 4.388, 19.985], [7.947, 8.97, 16.315], [9.384, 7.036, 19.579], [9.478, 6.035, 23.764], [0.729, 1.93, 23.334], [5.981, 9.848, 22.228], [6.052, 1.866, 19.96], [5.98, 6.039, 23.761], [4.186, 9.502, 18.088], [9.531, 9.581, 20.115], [2.474, 4.358, 20.014], [7.732, 0.462, 21.936], [5.979, 3.225, 23.708], [9.481, 3.221, 23.717], [2.479, 9.85, 22.225], [2.476, 8.478, 23.697], [0.729, 8.438, 21.744], [7.73, 7.184, 23.333], [0.729, 0.465, 21.939], [9.479, 4.594, 22.242], [7.739, 3.184, 21.755], [5.976, 8.479, 23.703], [4.268, 1.492, 18.195], [4.23, 8.439, 21.745], [0.795, 6.954, 17.99], [2.384, 5.734, 18.371], [7.546, 7.345, 17.622], [0.613, 4.443, 18.128], [5.98, 0.424, 18.469], [6.899, 2.856, 15.083], [7.734, 8.434, 21.747], [4.229, 5.711, 21.948], [0.606, 1.672, 14.9], [4.233, 0.465, 21.941], [5.98, 4.599, 22.239], [2.482, 3.224, 23.709], [7.922, 9.789, 18.345], [9.485, 4.233, 20.143], [7.322, 2.042, 17.844], [0.728, 7.186, 23.331], [8.735, 3.97, 13.288], [4.244, 8.144, 19.648], [9.478, 0.778, 23.755], [9.448, 1.769, 19.49], [7.732, 5.711, 21.947], [2.477, 4.597, 22.238], [4.232, 3.187, 21.752], [4.214, 6.76, 18.175], [9.036, 0.397, 16.558], [5.229, 10.344, 13.999], [9.438, 3.147, 16.088], [9.347, 5.703, 15.86], [5.68, 5.207, 16.067], [6.25, 10.268, 16.497], [8.747, 9.602, 13.916], [2.362, 2.935, 16.372], [2.378, 1.853, 19.823], [9.786, 8.37, 15.823], [2.64, 5.552, 16.327], [7.799, 4.691, 18.213], [3.651, 4.165, 16.186], [2.441, 7.107, 19.916], [5.534, 6.82, 14.501], [4.424, 3.546, 14.611], [9.663, 0.255, 18.438], [4.285, 9.626, 15.844], [6.978, 9.087, 12.916], [9.794, 4.445, 14.713], [4.11, 0.382, 12.76], [8.111, 2.013, 16.193]]}, "run_times": ["melt and quench of 2 cells with the learned potential PET-MAD, 64 runs (167 atoms): 2,076 to 5,847 s each on 4 vCPUs (AMD EPYC, Intel Xeon).", "r²SCAN relaxation, 128 runs (167 atoms): 122 to 1,165 s each on 16 vCPUs (AMD EPYC, Intel Xeon).", "HSE06 single point, 4 runs (167 atoms): 754 to 1,381 s each on 16 vCPUs (Intel Xeon)."]}